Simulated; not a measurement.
{"formula": "Ba4Pd3O9", "space_group": "P1", "property": "electric field gradients and quadrupole couplings", "method": {"name": "r²SCAN", "program": "dft", "known_error": "In our tests on 74 crystals, 83 quadrupole couplings of various elements lay typically 10% from the measured ones, and within 25% four times in five, though small ones can be far off."}, "notes": ["The gradients are for atoms at rest. Vzz is the tensor's principal value of largest size. A coupling is the size of eQVzz/h, for the isotope's tabulated quadrupole moment Q (Stone, IAEA, INDC(NDS)-0833, 2021). A site's number counts its element's sites in the structure's order.", "The remaining notes are on the crystal's structure and ground state.", "In our tests on compounds of Rh, Ir, Pd, Pt or Au with oxygen or a halogen, the gap in r²SCAN was typically 30 to 50% narrower than HSE06's, which may itself be too wide."], "caution": "Some of these results are doubtful; see the notes after them.", "values": {"sites": {"Ba1": {"Vzz_1e21_V_per_m2": 11.3, "asymmetry": 0.64, "isotope": "137Ba", "quadrupole_coupling_size_MHz": 64.7, "highest_NQR_line_MHz": 34.5}, "Ba2": {"Vzz_1e21_V_per_m2": 2.92, "asymmetry": 0.17, "isotope": "137Ba", "quadrupole_coupling_size_MHz": 16.7, "highest_NQR_line_MHz": 8.37}, "Ba3": {"Vzz_1e21_V_per_m2": -5.99, "asymmetry": 0.63, "isotope": "137Ba", "quadrupole_coupling_size_MHz": 34.2, "highest_NQR_line_MHz": 18.2}, "Ba4": {"Vzz_1e21_V_per_m2": 10.5, "asymmetry": 0.36, "isotope": "137Ba", "quadrupole_coupling_size_MHz": 59.9, "highest_NQR_line_MHz": 30.6}, "Ba5": {"Vzz_1e21_V_per_m2": 14.4, "asymmetry": 0.97, "isotope": "137Ba", "quadrupole_coupling_size_MHz": 82.1, "highest_NQR_line_MHz": 47.1}, "Ba6": {"Vzz_1e21_V_per_m2": 3.96, "asymmetry": 0.38, "isotope": "137Ba", "quadrupole_coupling_size_MHz": 22.6, "highest_NQR_line_MHz": 11.6}, "Ba7": {"Vzz_1e21_V_per_m2": -6.62, "asymmetry": 0.52, "isotope": "137Ba", "quadrupole_coupling_size_MHz": 37.8, "highest_NQR_line_MHz": 19.7}, "Ba8": {"Vzz_1e21_V_per_m2": -6.68, "asymmetry": 0.94, "isotope": "137Ba", "quadrupole_coupling_size_MHz": 38.1, "highest_NQR_line_MHz": 21.7}, "Ba9": {"Vzz_1e21_V_per_m2": 10.6, "asymmetry": 0.12, "isotope": "137Ba", "quadrupole_coupling_size_MHz": 60.4, "highest_NQR_line_MHz": 30.3}, "Ba10": {"Vzz_1e21_V_per_m2": 8.71, "asymmetry": 0.47, "isotope": "137Ba", "quadrupole_coupling_size_MHz": 49.7, "highest_NQR_line_MHz": 25.7}, "Ba11": {"Vzz_1e21_V_per_m2": 11.9, "asymmetry": 0.8, "isotope": "137Ba", "quadrupole_coupling_size_MHz": 68.1, "highest_NQR_line_MHz": 37.5}, "Ba12": {"Vzz_1e21_V_per_m2": -4.44, "asymmetry": 0.64, "isotope": "137Ba", "quadrupole_coupling_size_MHz": 25.3, "highest_NQR_line_MHz": 13.5}, "Pd1": {"Vzz_1e21_V_per_m2": null}, "Pd2": {"Vzz_1e21_V_per_m2": null}, "Pd3": {"Vzz_1e21_V_per_m2": null}, "Pd4": {"Vzz_1e21_V_per_m2": null}, "Pd5": {"Vzz_1e21_V_per_m2": null}, "Pd6": {"Vzz_1e21_V_per_m2": null}, "Pd7": {"Vzz_1e21_V_per_m2": null}, "Pd8": {"Vzz_1e21_V_per_m2": null}, "Pd9": {"Vzz_1e21_V_per_m2": null}, "O1": {"Vzz_1e21_V_per_m2": -11.7, "asymmetry": 0.11, "Vzz_axis": "at 89° to its shortest bond (to Pd)", "isotope": "17O", "quadrupole_coupling_size_MHz": 7.26, "highest_NQR_line_MHz": 2.17}, "O2": {"Vzz_1e21_V_per_m2": -11.2, "asymmetry": 0.07, "Vzz_axis": "at 89° to its shortest bond (to Pd)", "isotope": "17O", "quadrupole_coupling_size_MHz": 6.96, "highest_NQR_line_MHz": 2.09}, "O3": {"Vzz_1e21_V_per_m2": -10.3, "asymmetry": 0.23, "Vzz_axis": "at 89° to its shortest bond (to Pd)", "isotope": "17O", "quadrupole_coupling_size_MHz": 6.39, "highest_NQR_line_MHz": 1.9}, "O4": {"Vzz_1e21_V_per_m2": -11.2, "asymmetry": 0.47, "Vzz_axis": "at 87° to its shortest bond (to Pd)", "isotope": "17O", "quadrupole_coupling_size_MHz": 6.93, "highest_NQR_line_MHz": 2.0}, "O5": {"Vzz_1e21_V_per_m2": -11.9, "asymmetry": 0.53, "Vzz_axis": "at 87° to its shortest bond (to Pd)", "isotope": "17O", "quadrupole_coupling_size_MHz": 7.39, "highest_NQR_line_MHz": 2.11}, "O6": {"Vzz_1e21_V_per_m2": 15.9, "asymmetry": 0.11, "Vzz_axis": "towards a neighbouring Pd", "isotope": "17O", "quadrupole_coupling_size_MHz": 9.87, "highest_NQR_line_MHz": 2.95}, "O7": {"Vzz_1e21_V_per_m2": -10.3, "asymmetry": 0.23, "Vzz_axis": "at 90° to its shortest bond (to Pd)", "isotope": "17O", "quadrupole_coupling_size_MHz": 6.37, "highest_NQR_line_MHz": 1.89}, "O8": {"Vzz_1e21_V_per_m2": -11.9, "asymmetry": 0.08, "Vzz_axis": "at 89° to its shortest bond (to Pd)", "isotope": "17O", "quadrupole_coupling_size_MHz": 7.35, "highest_NQR_line_MHz": 2.2}, "O9": {"Vzz_1e21_V_per_m2": -12.1, "asymmetry": 0.1, "Vzz_axis": "at 89° to its shortest bond (to Pd)", "isotope": "17O", "quadrupole_coupling_size_MHz": 7.48, "highest_NQR_line_MHz": 2.24}, "O10": {"Vzz_1e21_V_per_m2": 15.9, "asymmetry": 0.11, "Vzz_axis": "towards a neighbouring Pd", "isotope": "17O", "quadrupole_coupling_size_MHz": 9.81, "highest_NQR_line_MHz": 2.94}, "O11": {"Vzz_1e21_V_per_m2": -11.2, "asymmetry": 0.53, "Vzz_axis": "at 87° to its shortest bond (to Pd)", "isotope": "17O", "quadrupole_coupling_size_MHz": 6.96, "highest_NQR_line_MHz": 1.99}, "O12": {"Vzz_1e21_V_per_m2": -11.7, "asymmetry": 0.54, "Vzz_axis": "at 88° to its shortest bond (to Pd)", "isotope": "17O", "quadrupole_coupling_size_MHz": 7.25, "highest_NQR_line_MHz": 2.07}, "O13": {"Vzz_1e21_V_per_m2": -9.48, "asymmetry": 0.13, "Vzz_axis": "at 88° to its shortest bond (to Pd)", "isotope": "17O", "quadrupole_coupling_size_MHz": 5.87, "highest_NQR_line_MHz": 1.76}, "O14": {"Vzz_1e21_V_per_m2": -11.3, "asymmetry": 0.1, "Vzz_axis": "at 89° to its shortest bond (to Pd)", "isotope": "17O", "quadrupole_coupling_size_MHz": 6.99, "highest_NQR_line_MHz": 2.09}, "O15": {"Vzz_1e21_V_per_m2": -12.1, "asymmetry": 0.13, "Vzz_axis": "at 90° to its shortest bond (to Pd)", "isotope": "17O", "quadrupole_coupling_size_MHz": 7.51, "highest_NQR_line_MHz": 2.25}, "O16": {"Vzz_1e21_V_per_m2": 15.2, "asymmetry": 0.06, "Vzz_axis": "towards a neighbouring Pd", "isotope": "17O", "quadrupole_coupling_size_MHz": 9.39, "highest_NQR_line_MHz": 2.81}, "O17": {"Vzz_1e21_V_per_m2": -11.5, "asymmetry": 0.43, "Vzz_axis": "at 88° to its shortest bond (to Pd)", "isotope": "17O", "quadrupole_coupling_size_MHz": 7.13, "highest_NQR_line_MHz": 2.07}, "O18": {"Vzz_1e21_V_per_m2": -11.2, "asymmetry": 0.4, "Vzz_axis": "at 87° to its shortest bond (to Pd)", "isotope": "17O", "quadrupole_coupling_size_MHz": 6.9, "highest_NQR_line_MHz": 2.01}, "O19": {"Vzz_1e21_V_per_m2": -12.1, "asymmetry": 0.58, "Vzz_axis": "at 88° to its shortest bond (to Pd)", "isotope": "17O", "quadrupole_coupling_size_MHz": 7.5, "highest_NQR_line_MHz": 2.13}, "O20": {"Vzz_1e21_V_per_m2": -11.1, "asymmetry": 0.55, "Vzz_axis": "at 87° to its shortest bond (to Pd)", "isotope": "17O", "quadrupole_coupling_size_MHz": 6.86, "highest_NQR_line_MHz": 1.96}, "O21": {"Vzz_1e21_V_per_m2": 15.4, "asymmetry": 0.06, "Vzz_axis": "towards a neighbouring Pd", "isotope": "17O", "quadrupole_coupling_size_MHz": 9.52, "highest_NQR_line_MHz": 2.85}, "O22": {"Vzz_1e21_V_per_m2": 16.3, "asymmetry": 0.07, "Vzz_axis": "towards a neighbouring Pd", "isotope": "17O", "quadrupole_coupling_size_MHz": 10.1, "highest_NQR_line_MHz": 3.02}, "O23": {"Vzz_1e21_V_per_m2": -11.0, "asymmetry": 0.49, "Vzz_axis": "at 87° to its shortest bond (to Pd)", "isotope": "17O", "quadrupole_coupling_size_MHz": 6.83, "highest_NQR_line_MHz": 1.96}, "O24": {"Vzz_1e21_V_per_m2": -12.0, "asymmetry": 0.56, "Vzz_axis": "at 87° to its shortest bond (to Pd)", "isotope": "17O", "quadrupole_coupling_size_MHz": 7.42, "highest_NQR_line_MHz": 2.11}, "O25": {"Vzz_1e21_V_per_m2": -11.6, "asymmetry": 0.4, "Vzz_axis": "at 87° to its shortest bond (to Pd)", "isotope": "17O", "quadrupole_coupling_size_MHz": 7.16, "highest_NQR_line_MHz": 2.08}, "O26": {"Vzz_1e21_V_per_m2": -11.4, "asymmetry": 0.44, "Vzz_axis": "at 86° to its shortest bond (to Pd)", "isotope": "17O", "quadrupole_coupling_size_MHz": 7.08, "highest_NQR_line_MHz": 2.05}, "O27": {"Vzz_1e21_V_per_m2": 14.6, "asymmetry": 0.03, "Vzz_axis": "towards a neighbouring Pd", "isotope": "17O", "quadrupole_coupling_size_MHz": 9.01, "highest_NQR_line_MHz": 2.7}}}, "structure": {"cell": {"a": 8.42, "b": 10.1, "c": 10.129, "alpha": 60.42, "beta": 89.91, "gamma": 90.02}, "sites": [["Ba", "1a", 0, 0, 0], ["Ba", "1a", 0.0024, 0.7085, 0.656], ["Ba", "1a", 0.0033, 0.3719, 0.352], ["Ba", "1a", 0.2506, 0.0367, 0.3351], ["Ba", "1a", 0.2516, 0.3686, 0.6623], ["Ba", "1a", 0.2522, 0.6948, 0.9997], ["Ba", "1a", 0.4971, 0.6736, 0.6674], ["Ba", "1a", 0.5036, 0.3839, 0.3174], ["Ba", "1a", 0.5032, 0.0257, 0.0258], ["Ba", "1a", 0.748, 0.0599, 0.3373], ["Ba", "1a", 0.7516, 0.3417, 0.6885], ["Ba", "1a", 0.7533, 0.6931, 0.9837], ["Pd", "1a", 0.091, 0.7015, 0.3257], ["Pd", "1a", 0.1709, 0.0427, 0.6572], ["Pd", "1a", 0.3326, 0.3664, 0.9917], ["Pd", "1a", 0.4129, 0.7027, 0.324], ["Pd", "1a", 0.5092, 0.9672, 0.7298], ["Pd", "1a", 0.6557, 0.3653, 0.9929], ["Pd", "1a", 0.7521, 0.7002, 0.4004], ["Pd", "1a", 0.8478, 0.04, 0.6605], ["Pd", "1a", 0.9942, 0.2952, 0.0667], ["O", "1a", 0.0078, 0.0437, 0.5076], ["O", "1a", 0.0092, 0.1821, 0.6785], ["O", "1a", 0.009, 0.8758, 0.8095], ["O", "1a", 0.1797, 0.2105, 1.0009], ["O", "1a", 0.1796, 0.3751, 0.1363], ["O", "1a", 0.219, 0.53, 0.8197], ["O", "1a", 0.2505, 0.706, 0.4791], ["O", "1a", 0.251, 0.8534, 0.1803], ["O", "1a", 0.2534, 0.5523, 0.3305], ["O", "1a", 0.2846, 0.2159, 0.4933], ["O", "1a", 0.3221, 0.0345, 0.8126], ["O", "1a", 0.3254, 0.8999, 0.6461], ["O", "1a", 0.493, 0.2123, 0.1595], ["O", "1a", 0.4947, 0.3476, 0.8508], ["O", "1a", 0.4955, 0.5161, 0.9893], ["O", "1a", 0.5278, 0.7051, 0.151], ["O", "1a", 0.5637, 0.5482, 0.4767], ["O", "1a", 0.5664, 0.8508, 0.3324], ["O", "1a", 0.6947, 0.8928, 0.6525], ["O", "1a", 0.6983, 0.0236, 0.823], ["O", "1a", 0.7283, 0.2161, 0.4991], ["O", "1a", 0.7745, 0.5282, 0.8195], ["O", "1a", 0.8064, 0.2036, 0.0078], ["O", "1a", 0.8074, 0.3747, 0.1397], ["O", "1a", 0.9362, 0.8528, 0.3271], ["O", "1a", 0.9414, 0.5515, 0.4845], ["O", "1a", 0.9762, 0.6915, 0.1585]], "relaxed_in": "r²SCAN", "starting_structure": "a guess, made by putting other elements into another crystal's structure, and relaxing or resizing it with learned potentials"}, "ground_state": {"method": "r²SCAN", "program": "dft", "energy_above_hull_meV_per_atom": 0, "magnetic_order": "none"}, "notes_on_the_results": {"notes": ["In 10²¹ V/m², Vzz comes out as −4.22 (asymmetry 0.31) at Pd1, −2.86 (asymmetry 0.35) at Pd2, −2.28 (asymmetry 0.30) at Pd3, −3.38 (asymmetry 0.65) at Pd4, −15.3 (asymmetry 0.49) at Pd5, −2.25 (asymmetry 0.57) at Pd6, −15.6 (asymmetry 0.45) at Pd7, −3.28 (asymmetry 0.31) at Pd8 and −14.2 (asymmetry 0.50) at Pd9. That isn't given as a value, since it's what is left of large parts that cancel, on which our codes have disagreed.", "By Löwdin's projections, O10's p orbital along the axis of Vzz holds 1.36 electrons, and the two across it 1.78 each on average; O22's p orbital along the axis of Vzz holds 1.36 electrons, and the two across it 1.78 each on average; O6's p orbital along the axis of Vzz holds 1.36 electrons, and the two across it 1.78 each on average. These counts move charge from anions to cations, so they compare only between sites with like neighbours, and to about 0.03 electron. In our tests such counts followed large changes of a gradient, but not always those of about 10%.", "Where the asymmetry is near 1, Vzz's sign and axis say little."]}, "run_times": {"this_property": ["r²SCAN single point with electric field gradients (48 atoms, 64 k-points): 92 s on 16 vCPUs (AMD EPYC).", "r²SCAN single point (48 atoms, 64 k-points): 2.0 min on 16 vCPUs (AMD EPYC).", "Together these used 57 vCPU-minutes."]}}